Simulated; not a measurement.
{"formula": "Mg3RhZn", "space_group": "Pmmn", "property": "Bader charges", "method": {"name": "r²SCAN, with Bader's analysis of the density", "program": "our DFT code", "known_error": "In our tests on over 100 crystals, our DFT code's and VASP's mean charges of an element differed by 0.01 e in the median, and by about 0.3 e at most, in perchlorates, where our DFT code's match a calculation with all the electrons."}, "notes": ["A Bader charge is not an oxidation state: in a salt it's usually smaller, and in an alloy it also counts how the atoms share the space.", "Our own script averages the atoms' charges, and gives any maximum of the density on a bond between two like atoms of a non-metal or metalloid to those atoms.", "Electrons between the atoms, as in an electride, count as an atom's unless the density has a maximum there."], "structure": {"origin_choice": 2, "cell": {"a": 4.334, "b": 7.649, "c": 5.449}, "sites": [["Mg", "2a", 0.25, 0.25, 0.2452], ["Mg", "4e", 0.25, 0.055, 0.7166], ["Rh", "2b", 0.25, 0.75, 0.4912], ["Zn", "2b", 0.25, 0.75, 0.0349]], "relaxed_in": "r²SCAN", "starting_structure": "a calculated one from the Alexandria database"}, "values": {"mean_charges_e": {"Mg": 1.48, "Rh": -2.93, "Zn": -1.52}, "mean_basin_volumes_Å3": {"Mg": 7.2, "Rh": 37.7, "Zn": 31.1}}, "ground_state": {"method": "r²SCAN", "program": "our DFT code", "energy_above_hull_meV_per_atom": 75, "magnetic_order": "none"}, "run_times": {"this_property": ["Our DFT code, r²SCAN single point with Bader charges (10 atoms, 490 k-points): 36 s on 4 vCPUs (Intel Xeon)."]}}